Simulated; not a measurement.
{"formula": "LiLaBe2H8", "space_group": "P-3", "property": "Bader charges", "method": {"name": "r²SCAN, with Bader's analysis of the density", "program": "our DFT code", "known_error": "In our tests on over 100 crystals, our DFT code's and VASP's mean charges of an element differed by 0.01 e in the median, and by about 0.3 e at most, in perchlorates, where our DFT code's match a calculation with all the electrons."}, "notes": ["Sites are numbered by element in the order of the structure's list, and are given only where an element's atoms differ by 0.05 e or more.", "A Bader charge is not an oxidation state: in a salt it's usually smaller, and in an alloy it also counts how the atoms share the space.", "Our own script averages the atoms' charges, and gives any maximum of the density on a bond between two like atoms of a non-metal or metalloid to those atoms.", "The remaining notes are on the crystal's structure and ground state.", "The gap in r²SCAN is typically 20 to 30% too narrow, by our tests."], "values": {"mean_charges_e": {"Li": 0.89, "La": 1.96, "Be": 1.63, "H": -0.76}, "charges_of_unlike_sites_e": {"H1": -0.72, "H2": -0.78}, "mean_basin_volumes_Å3": {"Li": 3.6, "La": 19.9, "Be": 2.1, "H": 11.2}}, "structure": {"cell": {"a": 4.499, "c": 6.676}, "sites": [["Li", "1a", 0, 0, 0], ["La", "1b", 0, 0, 0.5], ["Be", "2d", "1/3", "2/3", 0.2487], ["H", "2d", "1/3", "2/3", 0.4735], ["H", "6g", 0.0675, 0.3316, 0.2045]], "relaxed_in": "r²SCAN", "starting_structure": "a calculated one from the Alexandria database"}, "ground_state": {"method": "r²SCAN", "program": "our DFT code", "energy_above_hull_meV_per_atom": 0, "magnetic_order": "none"}, "run_times": {"this_property": ["Our DFT code, r²SCAN single point with Bader charges (12 atoms, 375 k-points): 14 s on 4 vCPUs (Intel Xeon)."]}}